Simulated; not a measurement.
{"formula": "K2La(NO3)5·2H2O", "space_group": "Fdd2", "property": "spin–orbit splittings at the band edges", "method": {"name": "r²SCAN with spin–orbit coupling", "program": "dft", "known_error": "In our tests on 11 semiconductors with no atom heavier than tellurium, r²SCAN's split-off energies were typically 5% under the measured ones (in Carrier and Wei, arXiv:cond-mat/0403409), while its gaps are usually too narrow, and its spin splittings have had only one test against measurement (Sakano et al., arXiv:1205.3005)."}, "notes": ["The bands, and so the gap, were made self-consistent with spin–orbit coupling, with no atom moved.", "Coordinates of k are in the reciprocal axes of the conventional cell.", "The remaining notes are on the crystal's structure and ground state.", "The gap in r²SCAN is typically 20 to 30% too narrow, by our tests."], "values": {"r²SCAN_gap_without_the_coupling_eV": 4.12, "r²SCAN_gap_with_the_coupling_eV": 4.12, "valence_top_at": "Γ", "conduction_bottom_at": "near k = (0.36, 0.03, 0.01)", "valence_spin_splitting_meV": 0, "valence_spin_splitting_coefficient_α_eV_Å": "under 0.05", "conduction_spin_splitting_meV": 1}, "structure": {"cell": {"a": 11.292, "b": 21.328, "c": 12.326}, "sites": [["K", "16b", 0.057, 0.1022, 0], ["La", "8a", 0, 0, 0.5161], ["N", "8a", 0, 0, 0.7704], ["N", "16b", 0.0131, 0.2403, 0.3268], ["N", "16b", 0.0582, 0.0748, 0.3065], ["H", "16b", 0.0335, 0.3527, 0.9742], ["H", "16b", 0.067, 0.1418, 0.556], ["O", "8a", 0, 0, 0.8704], ["O", "16b", 0.0101, 0.3761, 0.0386], ["O", "16b", 0.0264, 0.2111, 0.7801], ["O", "16b", 0.0417, 0.4546, 0.2173], ["O", "16b", 0.0468, 0.4386, 0.8353], ["O", "16b", 0.0634, 0.2996, 0.858], ["O", "16b", 0.078, 0.1026, 0.221], ["O", "16b", 0.1093, 0.3089, 0.6191], ["O", "16b", 0.119, 0.2321, 0.3412]], "relaxed_in": "r²SCAN", "starting_structure": "a calculated one from the Materials Project"}, "ground_state": {"method": "r²SCAN", "program": "dft", "energy_above_hull_meV_per_atom": 0, "magnetic_order": "none"}, "notes_on_the_results": {"notes": ["Without the coupling, neither edge is a threefold level that lies clear of the other bands, so no split-off energy is given.", "Spins at the valence edge: the band's two branches lie within 1 meV of each other. Near Γ they have no splitting that is linear in k, or one with a coefficient under 0.05 eV Å.", "Spins at the conduction edge: the band's two branches lie within 1 meV of each other. The edge is a valley away from the k-points at which time reversal makes them meet, so it has no linear coefficient."]}, "run_times": {"this_property": ["r²SCAN+SOC single point with band energies (58 atoms, 16 k-points, with a search for the band edges over many further k-points): 4.4 min on 16 vCPUs (AMD EPYC)."]}}